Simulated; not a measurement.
{"formula": "In6IrO12", "space_group": "R-3", "property": "relaxed structure and formation energy", "method": {"name": "r²SCAN", "program": "dft", "known_error": "On oxides and halides in our tests, it missed measured formation enthalpies by 0.07 eV per atom and volumes by 1% on average. Its competing phases and elements may have used any of our builds. Put on one zero, their energies agreed within 0.13 meV per atom in nine of ten, but about one magnetic run in fifty ended in another state."}, "notes": ["A learned potential took the relaxation's first steps, and DFT finished it. No distortion of lower symmetry was looked for, except any that an order of spins or orbitals brings, so the crystal may be unstable against one.", "The values with spin–orbit coupling rest on a further run, with no atom moved and the spins started along c. All the others leave it out.", "The hull is built from a list of measured and predicted phases of these elements, in the same method. Most of those were relaxed by a learned potential and then loosely by DFT, which in a few left the potential's cell as it was.", "In our tests the cohesive energies of 22 transition metals missed by 0.4 eV per atom on average, and a compound carries its elements' errors in proportion.", "A label such as O1 counts that element's sites, in the structure's order.", "The formation energy is relative to tetragonal In, fcc Ir and O₂ molecules.", "Our list of phases has no other structure of this formula, so none was compared.", "Its gap is called direct or indirect in the zone of the magnetic cell, which is twice as large as the crystal's primitive cell and folds its bands.", "With spin–orbit coupling a gap in r²SCAN is usually too narrow, so it needn't be nearer the real one than the gap without.", "The magnetic orders were compared without spin–orbit coupling, which is strong on Ir, and can change which is lowest.", "r²SCAN can choose the wrong magnetic order, or give one to a crystal that really has none."], "caution": "Some of these results are doubtful; see the notes after them.", "structure": {"cell": {"a": 9.476, "c": 8.977}, "sites": [["In", "18f", 0.0367, 0.2514, 0.6458], ["Ir", "3a", 0, 0, 0], ["O", "18f", 0.0224, 0.2201, 0.3956], ["O", "18f", 0.0252, 0.1834, 0.8849]], "relaxed_in": "r²SCAN", "before_relaxation": {"source": "a calculated one from the Alexandria database", "space_group": "R-3", "cell": {"a": 9.604, "c": 9.107}, "sites": [["In", "18f", 0.0369, 0.2513, 0.6462], ["Ir", "3a", 0, 0, 0], ["O", "18f", 0.0226, 0.2203, 0.396], ["O", "18f", 0.0242, 0.1834, 0.8853]]}}, "values": {"formation_energy_eV_per_atom": -1.591, "energy_above_hull_meV_per_atom": 22, "cohesive_energy_eV_per_atom": 4.52, "band_gap_eV": 0.85, "gap_is_direct": false, "least_direct_gap_eV": 0.88, "density_g_per_cm3": 7.66, "volume_Å3_per_atom": 12.25, "magnetic_order": "antiferromagnetic", "kind_of_order_is_decided_in_this_method": true, "net_moment_μB_per_formula_unit": 0.0, "formation_energy_with_spin_orbit_eV_per_atom": -1.593, "band_gap_with_spin_orbit_eV": 0.68, "dimensions_of_bonding": 3, "is_polar": false, "nearest_neighbours_Å": {"Ir–O": 1.93, "In–O": 2.07}, "neighbours": {"In": "7 O (6 at 2.07 to 2.28 and 1 at 2.70 Å)", "Ir": "6 O at 1.93 Å [IrO₆ octahedron, angles 86 to 94°]", "O1": "4 In at 2.07 to 2.26 Å", "O2": "1 Ir at 1.93 Å and 3 In (1 at 2.23, 1 at 2.28 and 1 at 2.70 Å)"}, "shortest_distances_of_other_pairs_Å": {"In–In": 3.37, "In–Ir": 3.52}, "lowest_mixture_of_other_formulas": [{"formula": "In2O3", "space_group": "Ia-3", "share_of_atoms": 0.789, "formation_energy_eV_per_atom": -1.851, "structure_is_from": "the Materials Project"}, {"formula": "IrO2", "space_group": "P4_2/mnm", "share_of_atoms": 0.158, "formation_energy_eV_per_atom": -0.949, "structure_is_from": "the Materials Project"}, {"formula": "O2", "space_group": "C2/m", "share_of_atoms": 0.053, "formation_energy_eV_per_atom": -0.028, "structure_is_from": "the Materials Project"}], "energy_above_that_mixture_meV_per_atom": 22}, "notes_on_the_results": {"notes": ["Through its 7 O, In shares edges with 8 In and 1 Ir, and corners with 2 In and 1 Ir. Through its 6 O, Ir shares edges with 6 In, and corners with 6 In.", "The relaxed crystal is itself among the listed phases, one from Alexandria.", "Its band edges weren't searched for again with spin–orbit coupling, so its gap with that may be too wide.", "Without a U, the gap in r²SCAN of a compound with moments on an open d shell can be several times too narrow."]}, "run_times": {"relaxation_and_ground_state": ["The learned potential PET-MAD, first guess at the structure, which DFT may not use (19 atoms): 12 s on 4 vCPUs (Intel Xeon).", "r²SCAN single point, 2 runs (19 atoms): 9 s (100 k-points, light settings) and 11 s (54 k-points, spin-polarised) on 4 vCPUs.", "r²SCAN single point, 9 runs (spin-polarised): from 5 s (19 atoms, 112 k-points, light settings) to 45 s (38 atoms, 80 k-points) on 16 vCPUs, summing to 2.6 min.", "r²SCAN relaxation (19 atoms, 100 k-points, spin-polarised, 5 steps): 4 s on one H100 GPU.", "r²SCAN single point with band energies (38 atoms, 80 k-points, bands at 175 k-points, spin-polarised): 6 s on one H100 GPU.", "r²SCAN single point with band energies, 2 runs (38 atoms, spin-polarised): 20 s (32 k-points, bands at 12 k-points) and 39 s (80 k-points, bands at 67 k-points) on 16 vCPUs (AMD EPYC).", "r²SCAN+SOC single point with band energies (38 atoms, 32 k-points, bands at 12 k-points): 5.9 min on 16 vCPUs (AMD EPYC).", "Together these used 2.6 vCPU-hours and 9 s of an H100."]}}